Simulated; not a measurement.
{"reaction": "Ti(OEt)4 + NH3 → Ti(NH2)(OEt)3 + EtOH", "what": "Exchange of OEt in tetraethoxotitanium with NH3, in the gas", "ligands": {"OEt": "ethoxo", "NH2": "amido"}, "about": "Each species is calculated as one uncharged molecule in vacuum, in its lowest form found, whatever its form in a real solid, liquid or vapour. Molecules are chosen to fill series, and some have never been made.", "series": ["Exchange of OEt in M(OEt)4 with NH3, in the gas", "Exchange of X in TiX4 with NH3, in the gas", "Exchange of OEt in Ti(OEt)4 with a co-reactant, in the gas"], "method": {"program": "The DFT code, in Gaussian basis sets, with all electrons and scalar relativity (X2C).", "structures": "Shapes, conformers and spins were searched with the learned potential OrbMol-v2. The lowest few of each spin were then relaxed in PBE0-D3(BJ), which also gave the harmonic vibrations. That used x2c-TZVPPall on C and H, and the energies' basis on other atoms.", "energies": "Single points on those structures, each with a search for lower electronic states, in x2c-TZVPPall (quadruple zeta from K on) with added diffuse functions, and with no counterpoise correction. Open shells are unrestricted, and so is a singlet where that lowers it. Each species has the spin that is lowest in ωB97M-V, which is the main method. ωB97M(2) is a double hybrid.", "CCSD(T)": "On restricted Hartree–Fock orbitals, in x2c-TZVPPall, plus MP2's change on going to x2c-QZVPPall with added diffuse functions. Hf to Hg instead have cc-pwCVTZ-PP and cc-pwCVQZ-PP, with core potentials. The valence is correlated, with any shells just under it, and the rest is frozen. It isn't extrapolated to a complete basis.", "thermal_terms": "An ideal gas at 1 bar, of rigid rotors with PBE0-D3(BJ)'s unscaled harmonic vibrations. The entropy of modes under about 100 cm⁻¹ is damped by Grimme's formula. Only one conformer counts, so entropies and free energies of floppy molecules are rough. All the methods share these terms, and the spin–orbit shift.", "charges_and_bond_orders": "Intrinsic charges and spin populations come from the DFT code's own form of intrinsic atomic orbitals, and bond orders are Wiberg–Mayer indices in similar orbitals.", "spin_orbit_coupling": "Only degenerate radicals' first-order lowering is counted, from their PBE0 orbitals, or for a free atom from the DFT code's built-in PBE atom."}, "check_against_measurements": "This reaction counts as unchecked, as the check had too few cases like it. On 30 measured exchange enthalpies (nearly all the mean, per ligand, of replacing all of a centre's halides, methyls or hydrides with HF or water), ωB97M-V is off by a mean of 5 kJ/mol (11%), and passes the marks that were set beforehand.", "check_of_the_search": "Of 139 random reactions that were searched again, with 2.5 times the effort and other random starts, 0 of 263 species and 2 of 32 saddles came out over 4 kJ/mol lower. The largest fall in a barrier was 41 kJ/mol (13%). The reaction enthalpies moved by a mean of 0.1 kJ/mol (0.04%). That leaves out 1 whose repeat hadn't ended.", "products_less_reactants": {"enthalpy_at_298_K_kJ_per_mol": {"ωB97M-V": 67.5, "PBE0-D3(BJ)": 68.6, "r²SCAN-D4": 73.3, "ωB97M(2)": 71.3, "CCSD(T)": 70.6}, "agreement": "The 5 values agree on its sign. They span 6 kJ/mol, or 9% of ωB97M-V's.", "its_parts_kJ_per_mol": {"ωB97M-V electronic energy": 69.6, "spin–orbit shift": 0.0, "PBE0-D3(BJ) zero-point energy": 0.7, "heating to 298 K": -2.8}, "PBE0-D3(BJ)_entropy_at_298_K_J_per_mol_K": 26, "ωB97M-V_Gibbs_energy_at_1_bar_kJ_per_mol": {"298 K": 60, "500 K": 51, "700 K": 41}, "D3(BJ)_dispersion's_part_of_PBE0's_value_kJ_per_mol": 6.2}, "barrier": {"path": "One step, in the reactant's spin, in which one molecule of the co-reactant binds to the centre, and passes a hydrogen to the leaving ligand's donor atom. No other mechanism was searched, and one may be faster. Any complex of the two reactants isn't calculated here. Where a Lewis acid meets a base such as NH3 or H2O, the barrier from their complex can be higher by 100 kJ/mol or more.", "search": "It's the lowest found in 48 tries with the learned potential OrbMol-v2, refined in PBE0-D3(BJ). Only the potential's own saddle, which lies close by, was followed downhill to both sides.", "check_against_measurements": "This kind of step is unchecked, as the check had no such case. A check on 9 measured activation energies (of β-hydride elimination from alkyls of B, Al and Ga, and of the decay of SiH4, Si2H6 and GeH4) missed its marks, as only 5 gave a saddle in PBE0. With ωB97M-V added for such saddles, 9 of the same cases give one, and ωB97M-V is off by a mean of 10 kJ/mol (6.3%), and most on Si2H6, whose saddle lies under its products. Its changes between like molecules are 83% off, and too few are clear for a verdict.", "notes": ["In enthalpy the saddle lies below the separate products, so parting those takes more than this barrier."], "from_the_separate_reactants_to_the_saddle_without_tunnelling": {"enthalpy_at_298_K_kJ_per_mol": {"ωB97M-V": 52.7, "PBE0-D3(BJ)": 48.6, "r²SCAN-D4": 44.3, "ωB97M(2)": 52.7, "CCSD(T)": 50.0}, "agreement": "The 5 values agree on its sign. They span 8 kJ/mol, or 16% of ωB97M-V's.", "its_parts_kJ_per_mol": {"ωB97M-V electronic energy": 60.7, "spin–orbit shift": 0.0, "PBE0-D3(BJ) zero-point energy": -2.2, "heating to 298 K": -5.8}, "PBE0-D3(BJ)_entropy_at_298_K_J_per_mol_K": -165, "ωB97M-V_Gibbs_energy_at_1_bar_kJ_per_mol": {"298 K": 102, "500 K": 134, "700 K": 164}, "D3(BJ)_dispersion's_part_of_PBE0's_value_kJ_per_mol": -11.3}, "saddle_in_PBE0-D3(BJ)": {"imaginary_wavenumber_cm⁻¹": 873, "breaking": [{"bond": "N–H", "length_Å": 1.342, "order": 0.4}, {"bond": "Ti–O", "length_Å": 2.137, "order": 0.34}], "forming": [{"bond": "O–H", "length_Å": 1.146, "order": 0.45}, {"bond": "Ti–N", "length_Å": 2.108, "order": 0.54}], "moving_hydrogen's_intrinsic_charge_e": 0.34, "centre's_intrinsic_charge_e": 1.51, "atoms_Å": "Ti 0.000 0.000 0.000; C -1.785 -2.769 -2.553; C -0.501 -2.021 -2.264; O -0.679 -1.113 -1.227; H -2.118 -3.310 -1.667; H -1.636 -3.486 -3.364; H -2.574 -2.074 -2.845; H 0.294 -2.729 -1.993; H -0.165 -1.492 -3.166; C -0.995 0.142 3.678; C -1.623 0.682 2.413; O -1.233 -0.069 1.296; H 0.092 0.205 3.612; H -1.277 -0.901 3.830; H -1.327 0.719 4.545; H -2.717 0.641 2.482; H -1.344 1.732 2.276; C -2.063 2.455 -1.698; C -0.694 1.946 -2.096; O 0.038 1.522 -0.979; H -1.974 3.280 -0.989; H -2.610 2.810 -2.574; H -2.644 1.658 -1.229; H -0.797 1.119 -2.809; H -0.125 2.741 -2.593; C 1.200 3.283 1.701; C 2.064 2.179 1.139; O 1.430 0.930 1.288; H 0.983 3.102 2.755; H 0.259 3.339 1.153; H 1.705 4.247 1.613; H 2.266 2.376 0.079; H 3.025 2.148 1.665; N 1.754 -1.145 0.237; H 1.967 -0.018 0.933; H 1.667 -2.021 0.735; H 2.299 -1.321 -0.597"}}, "rates": {"method": "Transition-state theory for this one path, with no tunnelling or recrossing, for a free precursor molecule in 100 Pa of the co-reactant. It's capped where the step or its reverse would outrun the collisions of hard spheres 5 Å across. Where the two bind by over about 90 kJ/mol, most of the precursor can be held as their complex, and reacts more slowly than this. It's the forward rate alone, in the high-pressure limit, so a small molecule at a reactor's pressure can be far slower, and a surface far faster. The rates aren't checked against measurements, and an error of 10 kJ/mol changes one 8-fold at 300 °C. The methods share their entropies, whose error can be tenfold too, and isn't in the spread.", "200 °C": {"log10_of_the_rate_per_s": {"ωB97M-V": -4.3, "PBE0-D3(BJ)": -3.8, "r²SCAN-D4": -3.4, "ωB97M(2)": -4.3, "CCSD(T)": -4.0}, "spread_across_methods_in_powers_of_ten": 0.9, "in_ωB97M-V": {"set_by": "the saddle", "ΔH_kJ_per_mol": 53, "log10_of_the_prefactor_of_exp(−ΔH/RT)_per_s": 1.6}}, "300 °C": {"log10_of_the_rate_per_s": {"ωB97M-V": -3.1, "PBE0-D3(BJ)": -2.8, "r²SCAN-D4": -2.4, "ωB97M(2)": -3.1, "CCSD(T)": -2.9}, "spread_across_methods_in_powers_of_ten": 0.8, "in_ωB97M-V": {"set_by": "the saddle", "ΔH_kJ_per_mol": 54, "log10_of_the_prefactor_of_exp(−ΔH/RT)_per_s": 1.8}}, "400 °C": {"log10_of_the_rate_per_s": {"ωB97M-V": -2.3, "PBE0-D3(BJ)": -2.0, "r²SCAN-D4": -1.6, "ωB97M(2)": -2.3, "CCSD(T)": -2.1}, "spread_across_methods_in_powers_of_ten": 0.7, "in_ωB97M-V": {"set_by": "the saddle", "ΔH_kJ_per_mol": 55, "log10_of_the_prefactor_of_exp(−ΔH/RT)_per_s": 2.0}}}, "species": [{"species": "Ti(OEt)4", "name": "tetraethoxotitanium", "formula": "C8H20O4Ti", "spin": "singlet", "starts_relaxed": {"by the learned potential": 48, "by DFT, until clearly higher": 2}, "in_PBE0-D3(BJ)": {"bonds_to_the_centre": [{"ligand": "OEt", "count": 4, "distances_Å": {"Ti–O": 1.797}, "bond_order": 0.96, "relaxed_force_constant_N_per_m": 332, "ligand's_intrinsic_charge_e": -0.38}], "angles_degrees": {"O–Ti–O": [108, 109, 110, 111, 112]}, "centre's_charge_e": {"intrinsic": 1.49, "Bader": 2.32}, "dipole_moment_D": 0.45, "highest_filled_level_eV": -7.48, "orbital_gap_eV": 6.9, "zero_point_energy_kJ_per_mol": 737.7, "entropy_at_298_K_J_per_mol_K": 611, "strongest_harmonic_infrared_bands_[cm⁻¹,km/mol]": [[633, 507], [1165, 606], [1177, 682], [1180, 500], [3010, 320]], "atoms_Å": "Ti 0.000 0.000 0.000; C -1.296 -3.395 -0.333; C -0.127 -2.803 -1.092; O 0.410 -1.695 -0.432; H -0.987 -3.695 0.670; H -1.684 -4.275 -0.851; H -2.104 -2.667 -0.241; H 0.666 -3.551 -1.204; H -0.444 -2.513 -2.102; C -0.270 -1.049 3.322; C -1.507 -0.655 2.542; O -1.194 -0.013 1.341; H 0.328 -0.169 3.566; H 0.350 -1.735 2.740; H -0.547 -1.545 4.255; H -2.110 -1.545 2.324; H -2.131 0.019 3.139; C 0.124 2.941 -2.128; C -0.630 1.680 -2.489; O -0.761 0.816 -1.400; H 1.130 2.700 -1.778; H 0.208 3.597 -2.997; H -0.396 3.483 -1.336; H -1.635 1.932 -2.847; H -0.119 1.157 -3.307; C 1.264 2.766 1.908; C 2.169 1.668 1.393; O 1.510 0.810 0.512; H 0.404 2.343 2.430; H 0.894 3.377 1.083; H 1.805 3.414 2.600; H 3.030 2.101 0.872; H 2.564 1.080 2.231"}}, {"species": "NH3", "name": "ammonia", "formula": "H3N", "smiles": "N", "spin": "singlet"}, {"species": "Ti(NH2)(OEt)3", "name": "amidotriethoxotitanium", "formula": "C6H17NO3Ti", "spin": "singlet", "starts_relaxed": {"by the learned potential": 48, "by DFT, until clearly higher": 3}, "in_PBE0-D3(BJ)": {"bonds_to_the_centre": [{"ligand": "NH2", "count": 1, "distances_Å": {"Ti–N": 1.895}, "bond_order": 1.02, "relaxed_force_constant_N_per_m": 321, "ligand's_intrinsic_charge_e": -0.36}, {"ligand": "OEt", "count": 2, "distances_Å": {"Ti–O": 1.783}, "bond_order": 1.0, "relaxed_force_constant_N_per_m": 354, "ligand's_intrinsic_charge_e": -0.36}, {"ligand": "OEt", "count": 1, "distances_Å": {"Ti–O": 1.801}, "bond_order": 0.95, "relaxed_force_constant_N_per_m": 336, "ligand's_intrinsic_charge_e": -0.39}], "angles_degrees": {"N–Ti–O": [107, 109, 110], "O–Ti–O": [108, 115]}, "centre's_charge_e": {"intrinsic": 1.47, "Bader": 2.29}, "dipole_moment_D": 0.94, "highest_filled_level_eV": -6.97, "orbital_gap_eV": 6.37, "zero_point_energy_kJ_per_mol": 618.6, "entropy_at_298_K_J_per_mol_K": 559, "strongest_harmonic_infrared_bands_[cm⁻¹,km/mol]": [[701, 207], [1163, 361], [1184, 638], [1222, 187], [3010, 248]], "atoms_Å": "Ti 0.000 0.000 0.000; N 1.828 -0.438 -0.246; H 2.524 -0.456 0.484; H 2.221 -0.791 -1.105; C -3.114 -0.002 -1.860; C -1.858 -0.703 -2.328; O -0.907 -0.802 -1.309; H -2.880 1.006 -1.513; H -3.577 -0.550 -1.038; H -3.836 0.071 -2.676; H -1.419 -0.163 -3.176; H -2.094 -1.715 -2.676; C -0.007 2.863 -2.334; C 0.384 2.846 -0.872; O -0.208 1.779 -0.193; H 0.328 1.949 -2.831; H -1.091 2.935 -2.442; H 0.447 3.715 -2.845; H 0.070 3.779 -0.389; H 1.475 2.780 -0.777; C -2.657 -1.493 1.996; C -1.296 -1.151 2.563; O -0.508 -0.448 1.654; H -3.199 -0.585 1.726; H -2.556 -2.112 1.102; H -3.250 -2.042 2.731; H -1.409 -0.540 3.467; H -0.770 -2.068 2.857"}}, {"species": "EtOH", "name": "ethanol", "formula": "C2H6O", "smiles": "CCO", "spin": "singlet"}], "run_times": ["search over shapes, conformers and spins, with the learned potential OrbMol-v2, 4 runs (4 to 33 atoms): 11 to 413 s each on 4 vCPUs (AMD EPYC, Intel Xeon).", "PBE0-D3(BJ) relaxations and vibrations, in the DFT code, 2 runs (28 to 33 atoms): 249 to 264 s each on 16 vCPUs (AMD EPYC).", "single points in four functionals, with PBE0's charges and bond orders, in the DFT code, 3 runs (28 to 37 atoms): 91 to 175 s each on 16 vCPUs (AMD EPYC).", "PBE0-D3(BJ) relaxations and vibrations, in the DFT code, 2 runs (4 to 9 atoms): 7 to 13 s each on 4 vCPUs (AMD EPYC).", "single points in four functionals, with PBE0's charges and bond orders, in the DFT code, 2 runs (4 to 9 atoms): 15 to 28 s each on 4 vCPUs (AMD EPYC).", "CCSD(T) in a triple-zeta basis, and MP2 in a quadruple-zeta one, in the DFT code (33 atoms): 55 s on one H200.", "CCSD(T) in a triple-zeta basis, and MP2 in a quadruple-zeta one, in the DFT code (4 atoms): 3 s on 4 vCPUs (AMD EPYC).", "CCSD(T) in a triple-zeta basis, and MP2 in a quadruple-zeta one, in the DFT code, 2 runs (28 to 37 atoms): 49 to 110 s each on one H100.", "CCSD(T) in a triple-zeta basis, and MP2 in a quadruple-zeta one, in the DFT code (9 atoms): 7 s on 8 vCPUs (AMD EPYC).", "search for the saddle point, with the learned potential OrbMol-v2 (37 atoms): 1,608 s on 4 vCPUs (AMD EPYC).", "PBE0-D3(BJ) saddle search and vibrations, in the DFT code (37 atoms): 210 s on 16 vCPUs (AMD EPYC)."]}